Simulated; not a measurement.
{"series": "Crystals of Al with 1 ligand bound by 1 Cl, 2 ligands bound by 2 N", "what_changes": "the ligands, or the crystal's form", "about": "These values are gathered from the members' own records, and the series may have further members that aren't given here. A pair of members is compared in the methods that have both. The methods disagree on it if two put it in opposite orders, each by more than any stated margin, and it's otherwise too close to tell if one is within that margin. Signs are counted likewise. A percentage is null where the mean size is within the margin. Agreement between methods doesn't show that they're right.", "quantities": [{"quantity": "the static energy of sublimation, in kJ/mol", "methods_and_checks": ["Plane-wave PAW DFT in VASP 6.6.1, at 520 eV, without spin–orbit coupling. rev-vdW-DF2 relaxed the crystal, with its cell and in its starting symmetry unless a mode at Γ proved clearly unstable, and the free molecule. r²SCAN-D4, r²SCAN+rVV10 and, in all but the dearest crystals, PBE0-D4 are single points on those structures. The compound is taken to stay this crystal and to evaporate whole: melting, other crystal forms, the loss of a ligand and decomposition weren't calculated, so a value doesn't show that it can be sublimed. In a check against measurements, rev-vdW-DF2 met our marks for enthalpies and temperatures, but missed our mark for changes between like compounds. They're mostly halides, carbonyls, cyclopentadienyls and β-diketonates, with no amide or alkoxide. Some vibrations, single points and gases' shapes were redone after its first scores. On 69 measured crystals the enthalpy's mean error was 13% in rev-vdW-DF2, 13% in r²SCAN-D4, 19% in r²SCAN+rVV10 and 11% in PBE0-D4, with biases of +8%, +3%, +17% and +3%. Part of that is the measurements', as two of one compound differ by 13% on average, in the 39 that have several. In rev-vdW-DF2 the change between 92 like pairs was off by 14 kJ/mol (81% of its mean size), with the right sign in 40 of the 53 changes of 10 kJ/mol or more. On 29, the kelvins at which a measured pressure is reached were off by 8%, 12%, 8% and 12%, in that order of methods, and the pressures by a mean 1.0, 1.6, 1.0 and 1.7 powers of ten. For the 16 metal-organics, hypothetical packings included, log10 of the calculated pressure over the measured one averaged +1.2, +1.9, +0.1 and +2.4, and 9 M(acac)3's entropies of sublimation were 12 to 20% too high, which r²SCAN+rVV10's high enthalpies offset. Hypothetical packings were off by 24% in 25 enthalpies and 15% in 6 temperatures, in rev-vdW-DF2. The worst temperature, ZrBr4's, was off by -44%."], "members": [{"member": "Al(iPr-amd)2Cl (iPr-amd is CC(C)N=C(C)[N-]C(C)C) in C2/c, hypothetical, packed as its analogue in COD 7005847", "rev-vdW-DF2": 142.2, "r²SCAN-D4": 125.8, "r²SCAN+rVV10": 146.3, "PBE0-D4": 117.9}, {"member": "Al(C9H19N2)2Cl (C9H19N2 is CCC(=NC(C)C)[N-]C(C)C) in C2/c, COD 7005846", "rev-vdW-DF2": 135.5, "r²SCAN-D4": 119.0, "r²SCAN+rVV10": 139.5, "PBE0-D4": 111.7}, {"member": "Al(iPr-guan)2Cl (iPr-guan is CC(C)N=C(N(C)C)[N-]C(C)C) in P2_1/c, COD 4300830", "rev-vdW-DF2": 143.9, "r²SCAN-D4": 129.2, "r²SCAN+rVV10": 150.6, "PBE0-D4": 119.1}], "agreement": {"margin": 2.0, "all methods": {"on_each_member's_sign": {"agree": 3, "disagree": 0}, "on_each_pair's_order": {"agree": 2, "disagree": 0, "too_close_to_tell": 1}}, "r²SCAN-D4 against rev-vdW-DF2": {"on_each_member's_sign": {"agree": 3, "disagree": 0}, "on_each_pair's_order": {"agree": 2, "disagree": 0, "too_close_to_tell": 1}, "mean_difference": -15.9, "mean_absolute_difference_as_percent_of_the_mean_size": 11.3, "mean_absolute_difference_in_changes_between_members_as_percent_of_their_mean_size": 21.4}, "r²SCAN+rVV10 against rev-vdW-DF2": {"on_each_member's_sign": {"agree": 3, "disagree": 0}, "on_each_pair's_order": {"agree": 2, "disagree": 0, "too_close_to_tell": 1}, "mean_difference": 4.93, "mean_absolute_difference_as_percent_of_the_mean_size": 3.5, "mean_absolute_difference_in_changes_between_members_as_percent_of_their_mean_size": 32.1}, "PBE0-D4 against rev-vdW-DF2": {"on_each_member's_sign": {"agree": 3, "disagree": 0}, "on_each_pair's_order": {"agree": 2, "disagree": 0, "too_close_to_tell": 1}, "mean_difference": -24.3, "mean_absolute_difference_as_percent_of_the_mean_size": 17.3, "mean_absolute_difference_in_changes_between_members_as_percent_of_their_mean_size": 11.9}}}]}